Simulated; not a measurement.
{"title": "Oxidant's insertion, on α-cristobalite SiO₂(101) with 4.9 single silanols per nm²: first AlMe₂(OiPr) monomer binds at O–H and loses Me as CH₄; and in this step H₂O₂ puts one oxygen into the grafted atom's bond to Me", "sort": "oxidant's insertion", "process": "Steps of this sort occur in a co-reactant's half-cycle of atomic layer deposition. These molecules and this surface are one of many combinations that were calculated for comparison, and need not be a working process.", "equation": "O–AlMe(OiPr)* + H₂O₂ → O–Al(OMe)(OiPr)* + H₂O", "notation": "A star marks what is bound to the surface. The atoms before a grafted atom count the surface's hydrogens that its ligands have taken, and it may be bonded to more. Me is methyl and OiPr is isopropoxo.", "surface": "α-cristobalite SiO₂(101) with 4.9 single silanols per nm², carrying the product of O–H* + AlMe₂(OiPr) → O–AlMe(OiPr)* + CH₄. Its Al atom is bonded to one O and one OH of the face's own", "molecules": ["AlMe₂(OiPr), isopropoxodimethylaluminium (DMAI)", "H₂O₂, hydrogen peroxide"], "series": [{"series": "on several surfaces: first AlMe₂(OiPr) monomer binds at X–H and loses Me as CH₄; and in this step H₂O₂ puts one oxygen into the grafted atom's bond to Me", "what_changes": "the surface", "here": "α-cristobalite SiO₂(101) with 4.9 single silanols per nm²"}, {"series": "on α-cristobalite SiO₂(101) with 4.9 single silanols per nm²: first a precursor of Al binds at O–H and loses Me as CH₄; and in this step H₂O₂ puts one oxygen into the grafted atom's bond to Me", "what_changes": "the rest of the precursor", "here": "AlMe₂(OiPr) monomer"}, {"series": "on α-cristobalite SiO₂(101) with 4.9 single silanols per nm²: first AlMe₂(OiPr) monomer binds at O–H and loses Me as CH₄; and in this step a molecule puts one oxygen into the grafted atom's bond to Me", "what_changes": "the molecule", "here": "H₂O₂"}], "method": {"slab": "The slab was cut from the bulk crystal, with two sheets of tetrahedra. Its lowest layers are held at the bulk's places, and their cut bonds are capped with H. Its top was annealed with the learned potential PET-MAD-S 1.6, and r²SCAN+rVV10 then chose among several forms. The cell has r²SCAN+rVV10's own lattice constants. For this record DFT relaxed all but the 40 held atoms of the slab's 127 (AlSi₃₂C₄H₂₅O₆₅), in a periodic cell of 12.86 by 12.86 Å at 99° (1.63 nm²) that is 25 Å high. Any DFT that went into making the slab beforehand, as for its lattice constants, was done in our DFT code, another plane-wave PAW code.", "dft": "Plane-wave PAW DFT in VASP 6.6.1, with a cutoff of 500 eV, the Γ point alone, Gaussian smearing of 0.01 eV and a dipole correction. Each gas is one molecule in a box, at the same cutoff. The PAW datasets are VASP's Al, C_GW_new, H_GW, O_GW_new and Si, whose projectors are applied in real space on slabs. Structures were converged on r²SCAN+rVV10's own forces, to 0.03 eV/Å unless a doubt says otherwise, by our optimiser, in which a learned potential only chooses the next point. Each energy is then a single point from a fresh start, with its total moment held at a whole number. Where a closed shell on a slab had orbitals that polarise easily, or a narrow gap, a start with opposed moments was tried too, and a triplet if that won, if the gap was narrow or, in r²SCAN+rVV10, if one atom had filled and empty levels close together. A molecule with a small gap was tried at other total moments. Other methods began from r²SCAN+rVV10's moments, and on a slab kept an open shell's total. The lowest state is given, and that search can miss a lower one. The values in HSE06-D3(BJ), rev-vdW-DF2 and RPBE are such single points on r²SCAN+rVV10's structures, and not those methods' own minima or saddles. RPBE has no dispersion term, so can put a state that dispersion binds, as it does a large adsorbed molecule, far too high. Short launches in RPBE start each run, seed its spins, and print the charges of r²SCAN+rVV10's orbitals, which they then hold still. Their energies and forces, of which VASP can warn, aren't used.", "search": "Paths were searched with the potential PET-MAD (PET-MAD-S 1.6, learned from r²SCAN without spin), with D3(BJ) added. From 1 choice of reacting atoms it relaxed 288 poses with the bonds half made, tried to climb from 39 of them to saddles, and drove the bonds from 20 other starts, and found 13 paths, repeats included. A second learned potential made 183 further searches for saddles and relaxed 200 poses of the adsorbed gas. 8 of the lowest paths were then tried in DFT. The record gives one that runs downhill from the gas if there is one, and otherwise the lowest, preferring those without side reactions. Each saddle has a negative curvature in DFT, and was followed down on both sides. A lower path, or another reaction altogether, may exist. Any barrier between the gas and the path's start wasn't searched for in DFT.", "clusters": "A value “on a cluster” is the slab's in HSE06-D3(BJ), plus the named method's less HSE06-D3(BJ)'s on CH11AlO5Si, which is cut from each structure around the reacting atoms, with H on its 5 cut bonds. A gas is its own cluster. Those runs are PySCF's, all-electron and scalar-relativistic (X2C), with density fitting and no counterpoise correction. The functionals are in x2c-TZVPPall with added diffuse functions, and the VV10 and rVV10 terms are evaluated on densities that were converged without them. CCSD(T) is on restricted Hartree–Fock orbitals in x2c-TZVPPall, with a frozen core, and without the empty natural orbitals that MP2 and HSE06 hardly fill. MP2 adds those orbitals and the step to x2c-QZVPPall with diffuse functions, without extrapolating. Whatever the cluster leaves out, such as most of a molecule's binding by dispersion, stays the hybrid's. As a test of the cut, the change from r²SCAN+rVV10 to HSE06-D3(BJ) in the reaction energy differs by 0.03 eV between cluster and slab, or 1% of that value. In six other cases, ωB97M-V's values on a cluster lay a mean 0.07 eV (6%) from its values on the whole slab in our DFT code, mostly binding more, and 0.19 eV (25%) for one adsorption.", "zero_point_terms": "They are harmonic, from the vibrations of 13 atoms at and around the reacting bonds, with all the others held. Each is for r²SCAN+rVV10's own states, and needn't suit a method whose value is between others. DFT's are from central differences of 0.03 Å, which soften the turning of an X–H, so that a free H₂'s or HF's reads up to about 200i cm⁻¹. "}, "known_errors": ["This sort of step hasn't been checked against measurements. Where 17 of our saddles' energies from the gas were set against experiments, mostly for small molecules on silicon and metals, r²SCAN+rVV10 was off by 0.38 eV on average (70% of their mean size), and too low in 16. On the same structures the error was 0.30 eV (55%) in rev-vdW-DF2, 0.28 eV (51%) in RPBE. These checks, and any counts of repeated searches, are from calculations in our DFT code, another code. On our DFT code's structures for 81 cases, VASP's barriers and energies differed from that code's by a mean 0.016 eV in r²SCAN+rVV10 (1.4% of their mean size), by 0.009 eV or less in HSE06-D3(BJ) and RPBE (under 1%), and by 0.031 eV in rev-vdW-DF2 (3%). In the 38 quickest of 64 cases that were repeated whole, r²SCAN+rVV10's values differed by a median 0.013 eV (1%). But three of those searches ended with another path or site, and had values up to fourfold, or 1.5 eV, apart.", "In 97 random steps of this kind, searched with one potential, a second search with twice the tries found a path more than 0.1 eV lower, or one with no barrier, in 16, where barriers averaged 0.9 eV. Three slower ones hadn't ended, and neither search can find a mechanism that wasn't among its routes.", "In our DFT code, a finer k-mesh moved barriers and reaction energies by under 0.01 eV on average (under 1%), and by 0.17 eV at most.", "Energies are electronic ones, extrapolated to no smearing, with no zero-point, thermal or entropy terms and no spin–orbit coupling. They hold for this slab and coverage, and the slab's size wasn't varied for this case."], "reacting_bonds": {"site_and_mechanism": "with the oxygen entering the bond", "bonds_to_form": ["Al112–O128", "C113–O128", "H130–O129"], "bonds_to_break": ["Al112–C113", "O128–O129", "O128–H130"]}, "outcome": "Two saddles were found on the path.", "values": [{"quantity": "barrier", "definition": "The energy of saddle 1 less that of the adsorbed complex. The path itself starts 0.08 eV above the latter, and no barrier between those two was calculated. The barrier leaves out saddle 2, since the gas's O–O bond has already parted in intermediate 1, which lies 4.4 eV below the reactants in r²SCAN+rVV10.", "eV": {"r²SCAN+rVV10": 1.17, "CCSD(T) on a cluster": null, "HSE06-D3(BJ)": 1.62, "rev-vdW-DF2": 1.22, "RPBE": 1.22, "ωB97M-V on a cluster": null}, "agreement": "The slab's 3 methods with dispersion span 0.45 eV, or 38% of r²SCAN+rVV10's value.", "zero_point_term_to_add_eV": {"r²SCAN+rVV10": -0.14}}, {"quantity": "saddle's energy from the gas", "definition": "The energy of saddle 1 less that of the reactants apart. It's negative where the saddle lies below the gas's level.", "eV": {"r²SCAN+rVV10": 0.31, "CCSD(T) on a cluster": null, "HSE06-D3(BJ)": 0.81, "rev-vdW-DF2": 0.41, "RPBE": 0.85, "ωB97M-V on a cluster": null}, "agreement": "The slab's 3 methods with dispersion agree on the sign, and span 0.50 eV, or 161% of r²SCAN+rVV10's value. RPBE, without dispersion, has the same sign as r²SCAN+rVV10.", "zero_point_term_to_add_eV": {"r²SCAN+rVV10": -0.06}}, {"quantity": "reverse barrier, out of an earlier well", "definition": "The energy of saddle 1 less that of intermediate 2. It's the largest such rise on the way back from the path's end. Intermediate 2 comes before the step's own change is complete, and from the path's end back to it the largest rise is only 0.41 eV in r²SCAN+rVV10.", "eV": {"r²SCAN+rVV10": 4.7, "CCSD(T) on a cluster": null, "HSE06-D3(BJ)": 5.1, "rev-vdW-DF2": 4.53, "RPBE": 4.54, "ωB97M-V on a cluster": null}, "agreement": "The slab's 3 methods with dispersion span 0.57 eV, or 12% of r²SCAN+rVV10's value.", "zero_point_term_to_add_eV": {"r²SCAN+rVV10": -0.2}}, {"quantity": "adsorption energy", "definition": "The energy of the adsorbed complex less that of the reactants apart. It's negative where the gas binds, before it reacts. Only places near the reacting sites were searched.", "eV": {"r²SCAN+rVV10": -0.86, "CCSD(T) on a cluster": -0.81, "HSE06-D3(BJ)": -0.81, "rev-vdW-DF2": -0.81, "RPBE": -0.37, "ωB97M-V on a cluster": -0.81}, "agreement": "The slab's 3 methods with dispersion agree on the sign, and span 0.05 eV, or 6% of r²SCAN+rVV10's value. RPBE, without dispersion, has the same sign as r²SCAN+rVV10.", "zero_point_term_to_add_eV": {"r²SCAN+rVV10": 0.08}}, {"quantity": "reaction energy", "definition": "The energy of the products apart less that of the reactants apart. It's negative where the step releases energy. The surface after was relaxed from this path's end, and may not be in its lowest form.", "eV": {"r²SCAN+rVV10": -3.76, "CCSD(T) on a cluster": -3.85, "HSE06-D3(BJ)": -3.72, "rev-vdW-DF2": -3.59, "RPBE": -3.41, "ωB97M-V on a cluster": -3.76}, "agreement": "The slab's 3 methods with dispersion agree on the sign, and span 0.17 eV, or 5% of r²SCAN+rVV10's value. RPBE, without dispersion, has the same sign as r²SCAN+rVV10.", "zero_point_term_to_add_eV": {"r²SCAN+rVV10": 0.03}}, {"quantity": "reaction energy to the lowest product found", "definition": "The same equation's energy, to the lowest product of a separate search over sites and conformers, which a learned potential proposed and DFT relaxed. No path to that product was calculated. This case's series take this value. Its route or site, before it relaxed: with the oxygen entering the bond. In it Al112 is bonded to O128, O98, O120 and O105; C113 is bonded to H115, H116, H114 and O128; O128 is bonded to C113 and Al112.", "eV": {"r²SCAN+rVV10": -3.84, "HSE06-D3(BJ)": -3.82, "rev-vdW-DF2": -3.67, "RPBE": -3.51}, "agreement": "The slab's 3 methods with dispersion agree on the sign, and span 0.17 eV, or 4% of r²SCAN+rVV10's value. RPBE, without dispersion, has the same sign as r²SCAN+rVV10."}, {"quantity": "reaction energy before anything leaves", "definition": "The energy of the path's end less that of the reactants apart.", "eV": {"r²SCAN+rVV10": -4.34, "CCSD(T) on a cluster": -4.32, "HSE06-D3(BJ)": -4.18, "rev-vdW-DF2": -4.05, "RPBE": -3.44, "ωB97M-V on a cluster": -4.28}, "agreement": "The slab's 3 methods with dispersion agree on the sign, and span 0.29 eV, or 7% of r²SCAN+rVV10's value. RPBE, without dispersion, has the same sign as r²SCAN+rVV10.", "zero_point_term_to_add_eV": {"r²SCAN+rVV10": 0.14}}, {"quantity": "desorption energy of what leaves", "definition": "The energy of the products apart less that of the path's end. It includes the surface's relaxation afterwards, and no barrier to it was searched for.", "eV": {"r²SCAN+rVV10": 0.58, "CCSD(T) on a cluster": 0.47, "HSE06-D3(BJ)": 0.47, "rev-vdW-DF2": 0.46, "RPBE": 0.03, "ωB97M-V on a cluster": 0.52}, "agreement": "The slab's 3 methods with dispersion agree on the sign, and span 0.12 eV, or 21% of r²SCAN+rVV10's value.", "zero_point_term_to_add_eV": {"r²SCAN+rVV10": -0.1}}], "rate_constants": {"about": "log₁₀ of rates in s⁻¹ over one saddle at one site, by harmonic transition-state theory. Each takes its method's energies, and r²SCAN+rVV10's quantum vibrations of the atoms that the zero-point terms cover, with those under 50 cm⁻¹ raised to that. The spread is that of the methods with dispersion. It isn't the whole error, since tunnelling, other paths, anharmonic motion and the other atoms' entropy are left out. None is given where a barrier is too low for the theory, or from a molecule that the method binds by under 3kT. They haven't been checked against measurements, and aren't rates of growth or etching.", "tables": [{"of": "From the gas over saddle 1. It's for a free site and an ideal gas at 1 Torr, and holds while adsorbed molecules mostly desorb again. None is given where they would mostly fill the site.", "rates": [{"celsius": 100, "log10_per_second": {"r²SCAN+rVV10": -1.3, "HSE06-D3(BJ)": -8.0, "rev-vdW-DF2": -2.6, "RPBE": -8.6}, "spread_in_decades": 6.7}, {"celsius": 200, "log10_per_second": {"r²SCAN+rVV10": -0.4, "HSE06-D3(BJ)": -5.7, "rev-vdW-DF2": -1.5, "RPBE": -6.2}, "spread_in_decades": 5.3}, {"celsius": 300, "log10_per_second": {"r²SCAN+rVV10": 0.2, "HSE06-D3(BJ)": -4.2, "rev-vdW-DF2": -0.7, "RPBE": -4.5}, "spread_in_decades": 4.4}, {"celsius": 400, "log10_per_second": {"r²SCAN+rVV10": 0.7, "HSE06-D3(BJ)": -3.1, "rev-vdW-DF2": -0.1, "RPBE": -3.4}, "spread_in_decades": 3.8}]}, {"of": "From the adsorbed complex over saddle 1. The molecule can desorb instead, so this doesn't rank gases by how readily they react.", "rates": [{"celsius": 100, "log10_per_second": {"r²SCAN+rVV10": -0.6, "HSE06-D3(BJ)": -6.6, "rev-vdW-DF2": -1.2, "RPBE": -1.2}, "spread_in_decades": 6.0}, {"celsius": 200, "log10_per_second": {"r²SCAN+rVV10": 2.6, "HSE06-D3(BJ)": -2.2, "rev-vdW-DF2": 2.1, "RPBE": 2.1}, "spread_in_decades": 4.8}, {"celsius": 300, "log10_per_second": {"r²SCAN+rVV10": 4.6, "HSE06-D3(BJ)": 0.7, "rev-vdW-DF2": 4.2, "RPBE": 4.2}, "spread_in_decades": 3.9}, {"celsius": 400, "log10_per_second": {"r²SCAN+rVV10": 6.1, "HSE06-D3(BJ)": 2.8, "rev-vdW-DF2": 5.8, "RPBE": 5.8}, "spread_in_decades": 3.3}]}, {"of": "Backwards from intermediate 2 over saddle 1.", "rates": [{"celsius": 100, "log10_per_second": {"r²SCAN+rVV10": -48.0, "HSE06-D3(BJ)": -53.3, "rev-vdW-DF2": -45.6, "RPBE": -45.8}, "spread_in_decades": 7.7}, {"celsius": 200, "log10_per_second": {"r²SCAN+rVV10": -35.0, "HSE06-D3(BJ)": -39.2, "rev-vdW-DF2": -33.1, "RPBE": -33.3}, "spread_in_decades": 6.1}, {"celsius": 300, "log10_per_second": {"r²SCAN+rVV10": -26.5, "HSE06-D3(BJ)": -30.0, "rev-vdW-DF2": -25.0, "RPBE": -25.1}, "spread_in_decades": 5.0}, {"celsius": 400, "log10_per_second": {"r²SCAN+rVV10": -20.5, "HSE06-D3(BJ)": -23.5, "rev-vdW-DF2": -19.2, "RPBE": -19.3}, "spread_in_decades": 4.3}]}]}, "notes": ["Where two minima follow each other on the path, the saddle between them wasn't located. They can differ in conformation or in bonding.", "CCSD(T) on a cluster gave no energy for saddle 1. A closed shell or a doublet on the cluster can't stand for the slab's spin.", "ωB97M-V on a cluster gave no energy for saddle 1. A closed shell or a doublet on the cluster can't stand for the slab's spin.", "HSE06-D3(BJ)'s exact exchange is on VASP's coarser grid (PRECFOCK = Fast). "], "states": {"about": "All of these are r²SCAN+rVV10's, unless a key names another method. An atom's number is its place in the cell, and a bonded neighbour is any atom within about 1.3 times the sum of the covalent radii, which at a saddle can be a mere contact. Energies count from the surface before the step, with any arriving gas far away. An imaginary wavenumber is from DFT's curvature along a direction that the optimiser's model gave, so its size is roughly a lower limit. Stiff vibrations are the harmonic ones above 1300 cm⁻¹, of the atoms around the reacting bonds alone. An atom's moment is that within its Voronoi cell. A slab's gap and edges are those of the whole thin slab at its k-points, surface states and underside included, so they aren't the material's own. Where a molecule has no bound empty level, its LUMO is a state of its box. The dipole is the whole cell's, and is positive where its positive end is on top. Bader's charges are from VASP's smooth valence density, in basins that critic2 found, and in tests lay up to 0.23 e from those of our DFT code (about 6% of Si's, and 10% of H's). ", "in_order": [{"state": "the surface before the step", "is": "a minimum", "lengths_Å": {"Al112–C113": 1.94}, "stiff_vibrations_per_cm": [1441, 1446, 3002, 3075, 3083, 3616], "bonded_neighbours_Å": {"Al112": "O98 1.73, O120 1.74, O105 1.98, C113 1.94", "C113": "H114 1.10, H115 1.10, H116 1.10, Al112 1.94"}, "bader_charges_e": {"Al112": 2.42, "C113": -0.66}, "gap_eV": {"r²SCAN+rVV10": 5.28, "HSE06-D3(BJ)": 6.22}, "band_edges_from_the_vacuum_eV": {"r²SCAN+rVV10": {"highest_filled": -6.75, "lowest_empty": -1.47}, "HSE06-D3(BJ)": {"highest_filled": -7.5, "lowest_empty": -1.28}}, "dipole_e_Å": 0.03}, {"state": "the arriving gas", "is": "a molecule of H₂O₂", "lengths_Å": {"H130–O129": 1.88, "O128–O129": 1.45, "O128–H130": 0.97}, "stiff_vibrations_per_cm": [1327, 1430, 3727, 3729], "bonded_neighbours_Å": {"O128": "H130 0.97, O129 1.45", "O129": "H131 0.97, O128 1.45", "H130": "O128 0.97"}, "bader_charges_e": {"O128": -0.61, "O129": -0.62, "H130": 0.61}, "homo_lumo_gap_eV": {"r²SCAN+rVV10": 5.93, "HSE06-D3(BJ)": 7.35}}, {"state": "the adsorbed complex", "is": "a minimum off the path, the lowest that was found with the gas whole, which may lie at another site", "energy_eV": -0.86, "lengths_Å": {"H130–O129": 1.9, "O128–O129": 1.45, "O128–H130": 1.01, "H130–O106": 1.55, "O128–H104": 1.73}, "bonded_neighbours_Å": {"H104": "O100 0.98", "O106": "H109 1.03, Si82 1.61", "O128": "H130 1.01, O129 1.45", "O129": "H131 0.97, O128 1.45", "H130": "O128 1.01"}, "bader_charges_e": {"H104": 0.7, "O106": -1.5, "O128": -0.68, "O129": -0.68, "H130": 0.7, "sum over the atoms from the gas": 0.0}, "gap_eV": {"r²SCAN+rVV10": 5.33, "HSE06-D3(BJ)": 6.38}, "dipole_e_Å": 0.36}, {"state": "the path's start", "is": "a minimum", "energy_eV": -0.78, "lengths_Å": {"Al112–O128": 3.31, "C113–O128": 4.0, "H130–O129": 1.93, "Al112–C113": 1.93, "O128–O129": 1.45, "O128–H130": 0.97}}, {"state": "saddle 1", "is": "a saddle", "energy_eV": 0.31, "lengths_Å": {"Al112–O128": 1.8, "C113–O128": 2.38, "H130–O129": 2.14, "Al112–C113": 2.23, "O128–O129": 2.02, "O128–H130": 0.97}, "angles_deg": {"C113–Al112–O128": 71, "O129–O128–Al112": 110, "H130–O128–Al112": 116, "Al112–C113–O128": 46, "O129–O128–C113": 170, "H130–O128–C113": 94, "O128–O129–H130": 27, "O128–H130–O129": 70}, "stiff_vibrations_per_cm": [1385, 1446, 3024, 3165, 3228, 3624, 3734, 3789], "bonded_neighbours_Å": {"Al112": "O98 1.71, O120 1.73, O128 1.80, O105 2.16, C113 2.23", "C113": "H114 1.08, H115 1.09, H116 1.09, Al112 2.23", "O128": "H130 0.97, Al112 1.80", "O129": "H131 0.97", "H130": "O128 0.97"}, "bader_charges_e": {"Al112": 2.47, "C113": -0.41, "O128": -1.11, "O129": -0.78, "H130": 0.67}, "moments_muB": {"cell": 0.0, "O129": 0.63, "C113": -0.39}, "gap_eV": {"r²SCAN+rVV10": 2.08, "HSE06-D3(BJ)": 3.35}, "dipole_e_Å": 0.19}, {"state": "intermediate 1", "is": "a minimum", "energy_eV": -4.39, "lengths_Å": {"Al112–O128": 1.89, "C113–O128": 1.46, "H130–O129": 2.29, "Al112–C113": 2.95, "O128–O129": 2.56, "O128–H130": 0.97}, "other_bonds_since_the_reactants": "Al112–O129 formed, and O105–Al112 parted"}, {"state": "intermediate 2", "is": "a minimum", "energy_eV": -4.39, "lengths_Å": {"Al112–O128": 1.89, "C113–O128": 1.46, "H130–O129": 2.28, "Al112–C113": 2.96, "O128–O129": 2.55, "O128–H130": 0.97}, "bonded_neighbours_Å": {"Al112": "O98 1.70, O129 1.72, O120 1.73, O128 1.89", "C113": "H115 1.08, H114 1.09, H116 1.09, O128 1.46", "O128": "H130 0.97, C113 1.46, Al112 1.89", "O129": "H131 0.95, Al112 1.72", "H130": "O128 0.97"}, "bader_charges_e": {"Al112": 2.49, "C113": 0.49, "O128": -1.28, "O129": -1.45, "H130": 0.67}, "gap_eV": {"r²SCAN+rVV10": 5.42, "HSE06-D3(BJ)": 6.28}, "dipole_e_Å": 0.56, "other_bonds_since_the_reactants": "Al112–O129 formed, and O105–Al112 parted"}, {"state": "saddle 2", "is": "a saddle", "energy_eV": -3.93, "lengths_Å": {"Al112–O128": 1.82, "C113–O128": 1.43, "H130–O129": 1.22, "Al112–C113": 2.9, "O128–O129": 2.28, "O128–H130": 1.24}, "angles_deg": {"C113–Al112–O128": 24, "O129–O128–Al112": 52, "H130–O128–Al112": 74, "Al112–C113–O128": 31, "O129–O128–C113": 125, "H130–O128–C113": 116, "O128–O129–H130": 22, "O128–H130–O129": 136}, "imaginary_wavenumber_per_cm": 906, "bonded_neighbours_Å": {"Al112": "O98 1.70, O120 1.72, O128 1.82, O129 1.86, H130 1.90", "C113": "H115 1.09, H114 1.09, H116 1.10, O128 1.43", "O128": "H130 1.24, C113 1.43, Al112 1.82", "O129": "H131 0.96, H130 1.22, Al112 1.86", "H130": "O129 1.22, O128 1.24, Al112 1.90"}, "bader_charges_e": {"Al112": 2.49, "C113": 0.43, "O128": -1.31, "O129": -1.36, "H130": 0.62}, "gap_eV": {"r²SCAN+rVV10": 5.65, "HSE06-D3(BJ)": 6.58}, "dipole_e_Å": 0.49, "other_bonds_since_the_reactants": "Al112–O129 formed, and O105–Al112 parted"}, {"state": "the path's end", "is": "a minimum", "energy_eV": -4.34, "lengths_Å": {"Al112–O128": 1.73, "C113–O128": 1.4, "H130–O129": 0.97, "Al112–C113": 2.91, "O128–O129": 2.5, "O128–H130": 2.07}, "bonded_neighbours_Å": {"Al112": "O98 1.72, O128 1.73, O120 1.75, O129 2.04, O105 2.18", "C113": "H114 1.10, H116 1.10, H115 1.10, O128 1.40", "O128": "C113 1.40, Al112 1.73", "O129": "H131 0.97, H130 0.97, Al112 2.04", "H130": "O129 0.97"}, "bader_charges_e": {"Al112": 2.5, "C113": 0.59, "O128": -1.39, "O129": -1.32, "H130": 0.65}, "gap_eV": {"r²SCAN+rVV10": 5.2, "HSE06-D3(BJ)": 6.17}, "dipole_e_Å": 0.45, "other_bonds_since_the_reactants": "Al112–O129 formed"}, {"state": "the surface after the step", "is": "a minimum", "lengths_Å": {"Al112–O128": 1.69, "C113–O128": 1.4, "Al112–C113": 2.87}, "stiff_vibrations_per_cm": [1480, 1485, 1496, 2943, 3000, 3043, 3577], "bonded_neighbours_Å": {"Al112": "O128 1.69, O98 1.72, O120 1.73, O105 1.95", "C113": "H116 1.10, H114 1.10, H115 1.10, O128 1.40", "O128": "C113 1.40, Al112 1.69"}, "bader_charges_e": {"Al112": 2.48, "C113": 0.61, "O128": -1.4}, "gap_eV": {"r²SCAN+rVV10": 4.98, "HSE06-D3(BJ)": 6.02}, "band_edges_from_the_vacuum_eV": {"r²SCAN+rVV10": {"highest_filled": -6.45, "lowest_empty": -1.47}, "HSE06-D3(BJ)": {"highest_filled": -7.31, "lowest_empty": -1.29}}, "dipole_e_Å": 0.04}, {"state": "the leaving gas", "is": "a molecule of H₂O", "lengths_Å": {"H130–O129": 0.96}, "stiff_vibrations_per_cm": [1636, 3785, 3888], "bonded_neighbours_Å": {"O129": "H131 0.96, H130 0.96", "H130": "O129 0.96"}, "bader_charges_e": {"O129": -1.24, "H130": 0.62}, "homo_lumo_gap_eV": {"r²SCAN+rVV10": 7.19, "HSE06-D3(BJ)": 7.96}}]}, "structures": {"about": "Positions in Å of the reacting groups and the atoms that hold them, with the vacuum along +z. The slab is periodic in its plane, so two bonded atoms may be printed a cell apart. The minima and saddles are r²SCAN+rVV10's.", "the path's start": "O98 1.57 11.32 13.83; O105 4.55 11.38 14.05; Al112 2.83 11.60 15.00; C113 3.02 10.32 16.44; H114 2.10 10.27 17.04; H115 3.83 10.57 17.13; H116 3.21 9.31 16.06; O120 2.94 13.32 15.27; O128 -0.29 12.45 15.71; O129 -0.84 13.79 15.66; H130 -0.12 12.24 14.78; H131 -0.09 14.30 15.27", "saddle 1": "O98 1.64 11.24 13.81; O105 4.53 11.49 14.11; Al112 2.64 11.74 15.11; C113 3.52 10.10 16.33; H114 3.05 9.66 17.20; H115 4.43 10.63 16.57; H116 3.57 9.40 15.49; O120 3.00 13.43 15.25; O128 1.62 11.50 16.57; O129 -0.04 12.64 16.44; H130 0.99 10.77 16.54; H131 0.47 13.39 16.78", "saddle 2": "O98 1.37 11.27 13.87; O105 4.69 11.50 14.15; Al112 2.07 11.77 15.33; C113 2.80 9.04 15.98; H114 3.07 8.45 16.85; H115 3.56 8.90 15.20; H116 1.83 8.70 15.59; O120 2.70 13.36 15.41; O128 2.74 10.42 16.35; O129 0.81 11.60 16.69; H130 1.70 10.79 16.92; H131 0.70 12.29 17.34", "the path's end": "O98 1.65 11.27 13.83; O105 4.53 11.52 14.12; Al112 2.62 11.76 15.16; C113 4.28 9.90 16.67; H114 4.29 9.58 17.72; H115 5.23 10.43 16.49; H116 4.26 9.00 16.04; O120 2.92 13.48 15.27; O128 3.17 10.72 16.43; O129 0.99 11.94 16.37; H130 1.34 11.43 17.12; H131 0.92 12.86 16.67"}, "run_times": ["search for the lowest product with the learned potential PET-MAD and D3(BJ), 2 runs (131 to 132 atoms): 376 to 1,055 s each on 16 vCPUs (AMD EPYC, Intel Xeon).", "first guesses at the step's saddles with the learned potential PET-MAD and D3(BJ), 2 runs (131 to 132 atoms): 555 to 599 s each on 16 vCPUs (AMD EPYC).", "relaxations with a learned potential, and not DFT, 3 runs (127 to 131 atoms): 31 to 62 s each on one shared H100.", "checks of the proposed structures with the learned potential PET-MAD and D3(BJ), 3 runs (131 to 132 atoms): 39 to 563 s each on 8 vCPUs (AMD EPYC).", "search for the step's paths with the learned potential PET-MAD and D3(BJ) (131 atoms): 16,955 s on 16 vCPUs (AMD EPYC).", "searches for saddles and their ends with a learned potential, and not DFT, 3 runs (131 atoms): 35 to 796 s each on one shared H100.", "single points of a molecule or a capped cluster in HSE06-D3(BJ), ωB97M-V, r²SCAN+rVV10, in a triple-zeta basis, in PySCF, 8 runs (3 to 19 atoms): 7 to 112 s each on 8 vCPUs (AMD EPYC).", "CCSD(T) of a molecule or a capped cluster in a triple-zeta basis, with MP2 in a quadruple-zeta one, in PySCF, 3 runs (3 to 15 atoms): 7 to 113 s each on 8 vCPUs (AMD EPYC).", "CCSD(T) of a molecule or a capped cluster in a triple-zeta basis, with MP2 in a quadruple-zeta one, in PySCF, 5 runs (16 to 19 atoms): 184 to 422 s each on 16 vCPUs (AMD EPYC)."]}